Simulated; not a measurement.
{"material": "P2₁/m ZrTe₃(001) on Pm-3m TiTc(100)", "family": "joints between two conductors", "design": {"substrate": "TiTc", "film": "ZrTe3", "fit": 1}, "method": "One abrupt interface between two stoichiometric slabs in vacuum, at 0 K, with the film strained to the substrate. Indices are on the axes of each space group's standard setting. Each crystal was relaxed beforehand in r²SCAN+rVV10 in VASP. The learned potential PET-MAD ranked its faces and endings, and with D3 chose the arrangement, and but for magnetic metals and some other magnets set the film's thinning and inner displacements and each slab's far face, which DFT holds as they are. r²SCAN+rVV10 in our DFT code (PAW, 480 eV, dipole correction) relaxed up to 6 Å on each side of the interface, and the same atoms of each slab alone, for up to three pairs of endings. The values are those of the pair with the highest work of separation less the cost of its two cuts, which is the potential's less what the bare slabs gain in DFT.", "check_against_measurements": {"summary": "The works were compared with published values for 30 pairs. The 6 pairs of solid elements, whose values rest on estimated surface energies, were 0.27 J/m² off (root mean square), but the 24 of a metal on a carbide, nitride or boride, mostly measured as liquid drops and then raised by 28% (the median by which the solid metals' calculated surface energies exceed their liquids' measured surface tensions), were 1.3 J/m² too high on average, and their differences hardly beat predicting none (1.15 against 1.26 J/m²). The work functions of 41 faces, nearly all of elements, were 0.31 eV off, and 0.11 eV too low on average. Works between other compounds, and the distance, are unchecked. About a fifth of the library was added after this comparison: most of its magnets, ordered alloys and semimetals, every crystal of over 24 atoms, and those with Pr, Nd or a noble gas.", "properties": {"work of separation": {"bar": "missed, with an error in a change of 1.18 J/m², against a bar of 0.45 and 1.44 for predicting no change", "least_change_taken_as_resolved": "1.45 J/m²"}, "contact potential": {"bar": "missed, with an error in a change of 0.41 eV, against a bar of 0.30 and 0.82 for predicting no change", "least_change_taken_as_resolved": "0.45 eV"}}}, "warnings": ["Nothing tests how far the two crystals would react in time, or whether this interface could be grown. Other faces, endings or oxygen contents can give very different values."], "caution": "Some of these results are doubtful; see the notes after them.", "substrate": {"formula": "TiTc", "space_group": "Pm-3m", "lattice_lengths_A": [3.088, 3.088, 3.088], "face": "(100)", "cells_in_the_ending": 1, "outer_planes_before_relaxing": "Tc, Ti at 1.5 Å", "on_the_relaxed_bare_face": "each element's outermost atom lies at a depth of 0.0 Å for Tc and 1.5 Å for Ti", "bare_work_function_eV": 4.19}, "film": {"formula": "ZrTe3", "space_group": "P2_1/m", "lattice_lengths_A": [5.916, 3.972, 10.22], "face": "(001)", "cells_in_the_ending": 1, "outer_planes_before_relaxing": "Te₂, Zr at 1.7 Å, Te at 2.9 Å", "on_the_relaxed_bare_face": "each element's outermost atom lies at a depth of 0.0 Å for Te and 1.7 Å for Zr", "note": "The lattice lengths are the unstrained crystal's, and the bare levels the strained film's.", "bare_work_function_eV": 5.04}, "fit": "5 cells of ZrTe₃(001) on 12 of TiTc(100), with [1-20] along [013], in 114.4 Å² and 176 atoms; the film is strained by −1.0% and −1.7% in the plane and +1.0% along its normal", "values": {"work_of_separation_J_per_m2": 2.64, "shortest_distance_across_A": 2.6, "contact_potential_eV": 0.86}, "standard_errors": {}, "definitions": {"work_of_separation_J_per_m2": "The energy to part the interface into two relaxed slabs, with the film still strained.", "shortest_distance_across_A": "The shortest distance between an atom of the substrate and one of the film.", "contact_potential_eV": "The film's work function less the substrate's, on the bare faces that join."}, "search": ["the learned potential PET-MAD, with D3's dispersion, relaxed 32 placings of 2 pairs of endings, and has a work of separation of 2.81 J/m² for this one", "TiTc ends, before relaxing and in one cell of its face, in Tc, Ti at 1.5 Å", "ZrTe₃ ends, before relaxing and in one cell of its face, in Te₂, Zr at 1.7 Å, Te at 2.9 Å"], "other_endings": ["in the same DFT with TiTc ending in Ti, Tc at 1.5 Å, which ranks 1.05 J/m² behind: contact potential +1.68 eV and work of separation 1.84 J/m², with a bare work function of 3.37 eV for TiTc and Te–Ti nearest across (its joined cell's furthest atom, of Te, moved 1.95 Å; less sure, for a rearranged joined cell)"], "bonding": "shortest distance across 2.60 Å (Te–Tc, the film's atom first); contacts within 1.17 times their covalent radii and 0.7 Å of both atoms' shortest: Te–Tc 29.7 per nm² at 2.60–2.87 Å, Te–Ti 5.2 per nm² at 2.88–3.16 Å", "structure": {"cell_A": [[3.088, 9.264, 0.0], [-12.352, 0.0, 0.0], [0.0, 0.0, 43.2]], "symbols": "Ti Tc Ti Tc Ti Tc Ti Tc Ti Tc Ti Tc Ti Tc Ti Tc Ti Tc Ti Tc Ti Tc Ti Tc Ti Tc Ti Tc Ti Tc Ti Tc Ti Tc Ti Tc Ti Tc Ti Tc Ti Tc Ti Tc Ti Tc Ti Tc Ti Tc Ti Tc Ti Tc Ti Tc Ti Tc Ti Tc Ti Tc Ti Tc Ti Tc Ti Tc Ti Tc Ti Tc Ti Tc Ti Tc Ti Tc Ti Tc Ti Tc Ti Tc Ti Tc Ti Tc Ti Tc Ti Tc Ti Tc Ti Tc Te Te Zr Te Te Zr Te Te Te Te Zr Te Te Zr Te Te Te Te Zr Te Te Zr Te Te Te Te Zr Te Te Zr Te Te Te Te Zr Te Te Zr Te Te Te Te Zr Te Te Zr Te Te Te Te Zr Te Te Zr Te Te Te Te Zr Te Te Zr Te Te Te Te Zr Te Te Zr Te Te Te Te Zr Te Te Zr Te Te", "substrate_atoms": 96, "positions_from_the_learned_potential_A": [[-6.17, 9.26, 6.77], [-7.71, 1.54, 8.05], [-9.26, 0.0, 9.69], [-7.72, 1.54, 11.18], [-9.26, 0.01, 12.71], [-7.7, 1.57, 14.29], [-9.17, 0.02, 15.69], [-7.68, 1.64, 17.34], [-9.26, 3.09, 6.77], [-7.71, 4.63, 8.05], [-9.26, 3.09, 9.69], [-7.72, 4.63, 11.18], [-9.26, 3.09, 12.75], [-7.72, 4.65, 14.32], [-9.28, 3.11, 15.85], [-7.83, 4.64, 17.42], [-9.26, 6.17, 6.77], [-7.71, 7.72, 8.05], [-9.26, 6.18, 9.69], [-7.72, 7.72, 11.18], [-9.26, 6.17, 12.73], [-7.71, 7.72, 14.28], [-9.24, 6.18, 15.79], [-7.68, 8.04, 17.44], [-3.08, 9.26, 6.77], [-4.63, 1.54, 8.05], [-6.17, 0.0, 9.69], [-4.63, 1.54, 11.18], [-6.17, 0.0, 12.73], [-4.63, 1.55, 14.3], [-3.08, 9.25, 15.81], [-4.63, 1.52, 17.61], [-6.17, 3.09, 6.77], [-4.63, 4.63, 8.05], [-6.17, 3.09, 9.69], [-4.63, 4.63, 11.18], [-6.18, 3.09, 12.74], [-4.63, 4.62, 14.29], [-6.18, 3.08, 15.83], [-4.52, 4.55, 17.28], [-6.17, 6.17, 6.77], [-4.63, 7.72, 8.05], [-6.17, 6.18, 9.69], [-4.63, 7.72, 11.18], [-6.18, 6.17, 12.74], [-4.64, 7.71, 14.27], [-6.19, 6.17, 15.85], [-4.7, 7.71, 17.35], [0.01, 9.26, 6.77], [-1.54, 1.54, 8.05], [-3.08, 0.0, 9.69], [-1.54, 1.54, 11.18], [-3.1, 0.0, 12.72], [-1.55, 1.55, 14.27], [-3.11, 0.02, 15.8], [-1.49, 1.43, 17.35], [-3.08, 3.09, 6.77], [-1.54, 4.63, 8.05], [-3.08, 3.09, 9.69], [-1.54, 4.63, 11.18], [-3.09, 3.09, 12.73], [-1.52, 4.62, 14.27], [-3.05, 3.07, 15.8], [-1.47, 4.66, 17.28], [-3.08, 6.17, 6.77], [-1.54, 7.72, 8.05], [-3.08, 6.18, 9.69], [-1.54, 7.72, 11.18], [-3.09, 6.17, 12.72], [-1.55, 7.72, 14.27], [-3.09, 6.17, 15.75], [-1.64, 7.77, 17.32], [-9.26, 9.26, 6.77], [-10.8, 1.54, 8.05], [-12.35, 0.0, 9.69], [-10.8, 1.54, 11.18], [-12.35, 0.0, 12.7], [-10.8, 1.54, 14.3], [3.02, 9.24, 15.65], [-10.86, 1.1, 17.4], [0.01, 3.09, 6.77], [-10.8, 4.63, 8.05], [0.0, 3.09, 9.69], [-10.8, 4.63, 11.18], [0.01, 3.08, 12.74], [-10.81, 4.62, 14.31], [0.02, 3.06, 15.86], [1.56, 4.77, 17.42], [0.01, 6.17, 6.77], [1.55, 7.72, 8.05], [0.0, 6.18, 9.69], [1.55, 7.72, 11.18], [0.0, 6.17, 12.73], [1.53, 7.7, 14.25], [0.0, 6.21, 15.81], [1.62, 7.71, 17.17], [-8.4, 8.77, 36.43], [1.27, 7.88, 36.42], [-9.11, 6.48, 34.73], [0.46, 5.55, 33.57], [2.63, 8.33, 32.5], [-0.16, 7.4, 31.35], [1.81, 5.99, 29.66], [-7.64, 6.98, 29.6], [2.64, 8.34, 26.26], [-0.03, 7.45, 26.2], [1.94, 6.05, 24.52], [-7.62, 6.88, 23.43], [1.35, 7.87, 22.21], [-8.15, 8.62, 21.25], [-0.03, 5.01, 19.54], [-9.19, 6.41, 18.99], [-1.61, 6.92, 36.43], [-4.28, 6.03, 36.42], [-2.32, 4.63, 34.73], [-5.1, 3.69, 33.57], [-2.93, 6.48, 32.5], [-5.72, 5.54, 31.35], [-3.75, 4.14, 29.66], [-0.85, 5.13, 29.6], [-2.92, 6.48, 26.26], [-5.59, 5.6, 26.2], [-3.62, 4.19, 24.52], [-0.95, 5.36, 23.41], [-4.24, 6.04, 22.22], [-1.48, 7.11, 21.07], [-2.87, 3.06, 18.85], [-3.09, 6.14, 18.79], [-7.16, 5.07, 36.43], [-9.84, 4.18, 36.42], [-7.88, 2.77, 34.73], [-10.66, 1.84, 33.57], [-8.49, 4.63, 32.5], [1.08, 3.69, 31.35], [-9.31, 2.28, 29.66], [-6.41, 3.27, 29.6], [-8.48, 4.63, 26.26], [1.21, 3.75, 26.2], [-9.17, 2.34, 24.52], [-6.44, 3.35, 23.35], [-9.81, 4.2, 22.24], [-7.14, 5.2, 21.14], [-9.46, 2.9, 18.83], [-6.14, 3.39, 18.98], [-0.37, 3.21, 36.43], [-3.05, 2.33, 36.42], [-1.09, 0.92, 34.73], [-0.78, 9.25, 33.57], [-1.7, 2.78, 32.5], [-4.48, 1.84, 31.35], [-2.51, 0.43, 29.66], [0.39, 1.42, 29.6], [-1.69, 2.78, 26.26], [-4.35, 1.89, 26.2], [-2.38, 0.49, 24.52], [-11.85, 1.18, 23.5], [-3.02, 2.3, 22.27], [-0.24, 3.23, 21.75], [0.06, 8.94, 18.92], [-0.04, 1.33, 19.6], [-5.93, 1.36, 36.43], [-8.61, 0.47, 36.42], [-3.56, 8.33, 34.73], [-6.34, 7.4, 33.57], [-7.26, 0.92, 32.5], [-6.95, 9.25, 31.35], [-4.98, 7.84, 29.66], [-2.08, 8.83, 29.6], [-7.25, 0.92, 26.26], [-9.91, 0.04, 26.2], [-4.85, 7.9, 24.52], [-2.07, 8.85, 23.34], [-8.54, 0.56, 22.21], [-5.77, 1.5, 21.3], [-6.17, 7.46, 19.58], [-3.27, 9.26, 18.94]], "relaxed_positions_A": [[-6.17, 9.26, 6.77], [-7.71, 1.54, 8.05], [-9.26, 0.0, 9.69], [-7.72, 1.54, 11.18], [-9.25, 0.01, 12.73], [-7.71, 1.56, 14.29], [-9.18, 0.01, 15.71], [-7.72, 1.62, 17.4], [-9.26, 3.09, 6.77], [-7.71, 4.63, 8.05], [-9.26, 3.09, 9.69], [-7.72, 4.63, 11.18], [-9.26, 3.09, 12.76], [-7.72, 4.63, 14.31], [-9.29, 3.12, 15.86], [-7.88, 4.69, 17.45], [-9.26, 6.17, 6.77], [-7.71, 7.72, 8.05], [-9.26, 6.18, 9.69], [-7.72, 7.72, 11.18], [-9.25, 6.16, 12.72], [-7.69, 7.72, 14.26], [-9.19, 6.19, 15.71], [-7.68, 7.93, 17.45], [-3.08, 9.26, 6.77], [-4.63, 1.54, 8.05], [-6.17, 0.0, 9.69], [-4.63, 1.54, 11.18], [-6.17, 0.01, 12.76], [-4.63, 1.54, 14.33], [-3.07, 9.25, 15.85], [-4.65, 1.52, 17.62], [-6.17, 3.09, 6.77], [-4.63, 4.63, 8.05], [-6.17, 3.09, 9.69], [-4.63, 4.63, 11.18], [-6.17, 3.09, 12.77], [-4.64, 4.62, 14.3], [-6.2, 3.07, 15.88], [-4.58, 4.59, 17.35], [-6.17, 6.17, 6.77], [-4.63, 7.72, 8.05], [-6.17, 6.18, 9.69], [-4.63, 7.72, 11.18], [-6.17, 6.17, 12.75], [-4.62, 7.71, 14.28], [-6.17, 6.15, 15.82], [-4.69, 7.72, 17.39], [0.01, 9.26, 6.77], [-1.54, 1.54, 8.05], [-3.08, 0.0, 9.69], [-1.54, 1.54, 11.18], [-3.1, 0.01, 12.74], [-1.56, 1.55, 14.27], [-3.08, 0.01, 15.84], [-1.45, 1.45, 17.37], [-3.08, 3.09, 6.77], [-1.54, 4.63, 8.05], [-3.08, 3.09, 9.69], [-1.54, 4.63, 11.18], [-3.1, 3.09, 12.77], [-1.54, 4.61, 14.27], [-3.07, 3.07, 15.86], [-1.41, 4.65, 17.34], [-3.08, 6.17, 6.77], [-1.54, 7.72, 8.05], [-3.08, 6.18, 9.69], [-1.54, 7.72, 11.18], [-3.09, 6.17, 12.74], [-1.56, 7.73, 14.28], [-3.1, 6.17, 15.8], [-1.58, 7.74, 17.38], [-9.26, 9.26, 6.77], [-10.8, 1.54, 8.05], [-12.35, 0.0, 9.69], [-10.8, 1.54, 11.18], [-12.35, 0.0, 12.7], [-10.8, 1.54, 14.31], [3.03, 9.22, 15.65], [-10.96, 1.01, 17.42], [0.01, 3.09, 6.77], [-10.8, 4.63, 8.05], [0.0, 3.09, 9.69], [-10.8, 4.63, 11.18], [0.01, 3.09, 12.76], [-10.81, 4.63, 14.3], [0.01, 3.06, 15.83], [1.45, 5.07, 17.45], [0.01, 6.17, 6.77], [1.55, 7.72, 8.05], [0.0, 6.18, 9.69], [1.55, 7.72, 11.18], [-0.01, 6.18, 12.72], [1.53, 7.72, 14.23], [-0.03, 6.21, 15.72], [1.62, 7.57, 17.26], [-8.31, 8.83, 36.47], [1.37, 7.94, 36.46], [-9.02, 6.53, 34.77], [0.55, 5.6, 33.61], [2.72, 8.39, 32.54], [-0.06, 7.45, 31.39], [1.9, 6.05, 29.7], [-7.55, 7.03, 29.64], [2.73, 8.39, 26.3], [0.07, 7.51, 26.24], [2.04, 6.1, 24.56], [-7.54, 6.91, 23.48], [1.42, 7.93, 22.28], [-8.08, 8.73, 21.36], [-0.05, 5.08, 19.66], [-9.1, 6.47, 19.19], [-1.51, 6.98, 36.47], [-4.19, 6.09, 36.46], [-2.23, 4.68, 34.77], [-5.01, 3.75, 33.61], [-2.84, 6.54, 32.54], [-5.62, 5.6, 31.39], [-3.66, 4.19, 29.7], [-0.75, 5.18, 29.64], [-2.83, 6.54, 26.3], [-5.49, 5.65, 26.24], [-3.52, 4.25, 24.56], [-0.86, 5.43, 23.46], [-4.16, 6.1, 22.25], [-1.48, 7.22, 21.08], [-2.89, 3.05, 18.85], [-3.1, 6.14, 18.82], [-7.07, 5.12, 36.47], [-9.75, 4.23, 36.46], [-7.79, 2.83, 34.77], [-10.57, 1.9, 33.61], [-8.4, 4.68, 32.54], [1.17, 3.75, 31.39], [-9.21, 2.34, 29.7], [-6.31, 3.33, 29.64], [-8.39, 4.69, 26.3], [1.3, 3.8, 26.24], [-9.08, 2.4, 24.56], [-6.32, 3.37, 23.4], [-9.69, 4.22, 22.27], [-7.02, 5.22, 21.21], [-9.6, 2.96, 18.71], [-6.2, 3.38, 19.03], [-0.28, 3.27, 36.47], [-2.96, 2.38, 36.46], [-0.99, 0.98, 34.77], [-0.68, 9.31, 33.61], [-1.6, 2.83, 32.54], [-4.39, 1.9, 31.39], [-2.42, 0.49, 29.7], [0.48, 1.48, 29.64], [-1.59, 2.83, 26.3], [-4.26, 1.95, 26.24], [-2.29, 0.54, 24.56], [-11.76, 1.22, 23.58], [-2.92, 2.38, 22.29], [-0.12, 3.29, 21.86], [0.09, 8.96, 18.95], [-0.04, 1.34, 19.69], [-5.84, 1.42, 36.47], [-8.51, 0.53, 36.46], [-3.46, 8.39, 34.77], [-6.24, 7.46, 33.61], [-7.16, 0.98, 32.54], [-6.86, 9.31, 31.39], [-4.89, 7.9, 29.7], [-1.99, 8.89, 29.64], [-7.15, 0.98, 26.3], [-9.82, 0.1, 26.24], [-4.76, 7.96, 24.56], [-1.99, 8.93, 23.39], [-8.47, 0.63, 22.24], [-5.68, 1.53, 21.29], [-6.15, 7.53, 19.61], [-3.24, 9.26, 18.97]], "largest_force_eV_per_A": 0.237}, "notes_on_the_results": {"warnings": ["The joined cell has rearranged, moving an atom of Te in ZrTe₃ by 2.3 Å, and another search could end elsewhere."]}, "run_times": ["structure search with the learned potential PET-MAD and D3 (176 atoms): 361 s on 16 vCPUs (AMD EPYC).", "r²SCAN+rVV10 relaxation of a slab in our DFT code, 6 runs (80 to 176 atoms): 93 to 3,399 s each on 16 vCPUs (AMD EPYC, Intel Xeon).", "r²SCAN+rVV10 single point of a slab in our DFT code, 2 runs (176 atoms): 361 to 613 s each on 60 vCPUs (Intel Xeon).", "r²SCAN+rVV10 single point of a slab in our DFT code, 3 runs (80 to 96 atoms): 218 to 236 s each on 16 vCPUs (AMD EPYC, Intel Xeon)."]}